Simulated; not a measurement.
{"formula": "LiMg(NH3)2(BH4)3", "space_group": "P6_3/m", "property": "effective masses", "method": {"name": "r²SCAN without spin–orbit coupling or phonons, as the bare bands' conductivity masses, averaged over each edge's carriers at 300 K", "program": "The DFT code and BoltzTraP2 26.3.1", "known_error": "We have no test on bands as narrow as its holes', whose masses depend strongly on the functional, and whose real carriers often hop as small polarons, while in our tests the electrons' masses of 12 semiconductors were 8% off HSE06's."}, "notes": ["A carrier's mass is the harmonic mean over directions.", "The distance to the next band is the least at one k-point, among the states within 0.1 eV of the edge.", "A density-of-states mass gives the effective density of states at 300 K, and can lie under the conductivity mass where a band isn't parabolic.", "The remaining notes are on the crystal's structure and ground state.", "The gap in r²SCAN is typically 20 to 30% too narrow, by our tests."], "structure": {"cell": {"a": 7.776, "c": 7.846}, "sites": [["Li", "2b", 0, 0, 0], ["Mg", "2c", "1/3", "2/3", 0.25], ["B", "6h", 0.0566, 0.3061, 0.25], ["N", "4f", "1/3", "2/3", 0.5205], ["H", "6h", 0.0313, 0.4497, 0.25], ["H", "6h", 0.1247, 0.7675, 0.25], ["H", "12i", 0.0223, 0.7882, 0.6216], ["H", "12i", 0.2271, 0.6922, 0.5698]], "relaxed_in": "r²SCAN", "starting_structure": "a calculated one from the Alexandria database"}, "values": {"electron_mass_mₑ": 0.86, "electron_masses_by_direction_mₑ": {"in the ab plane": 0.84, "along c": 0.88}, "electron_density_of_states_mass_mₑ": 0.82, "effective_density_of_conduction_states_at_300_K_per_cm3": 1.9e+19, "conduction_bottom_at": "Γ", "distance_to_the_next_conduction_band_eV": 0.18, "hole_mass_mₑ": 4.6, "hole_masses_by_direction_mₑ": {"in the ab plane": 4.5, "along c": 5.0}, "hole_density_of_states_mass_mₑ": 4.1, "effective_density_of_valence_states_at_300_K_per_cm3": 2.1e+20, "valence_top_at": "Γ", "distance_to_the_next_valence_band_eV": 0.02}, "ground_state": {"method": "r²SCAN", "program": "dft", "energy_above_hull_meV_per_atom": 0, "magnetic_order": "none"}, "run_times": {"this_property": ["r²SCAN single point with band energies, 5 runs (50 atoms, 3×3×3 k-mesh): from 7 s (bands at 27 k-points) to 27 s (bands at 320 k-points) on 16 vCPUs (Intel Xeon), summing to 82 s.", "BoltzTraP2, band interpolation and Boltzmann transport (50 atoms, 11 bands, 129 irreducible k-points): 9 s on 4 vCPUs (Intel Xeon).", "Together these used 22 vCPU-minutes."]}}